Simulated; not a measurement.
{"formula": "Sc3PS2", "space_group": "P-3m1", "property": "plasma frequency and Fermi velocity", "method": {"name": "r²SCAN", "program": "The DFT code and BoltzTraP2 26.3.1", "known_error": "In our tests on 28 metals, its plasma frequencies missed the measured ones by 13% in the median and were mostly too high, most of all in the magnets Fe and FeSn, at 1.7 and 2.6 times the measured."}, "notes": ["BoltzTraP2 interpolated the bands from 1429 irreducible k-points. The sums over the Fermi surface are at 300 K, without spin–orbit coupling. The plasma frequency is Drude's, unscreened. All electrons are taken to have one mean free path λ, which isn't calculated. Correlations that make electrons heavier are left out."], "caution": "The crystal's structure or ground state is in some doubt; see the notes after the results.", "values": {"plasma_frequency_eV": 5.48, "rms_fermi_velocity_1e5_m_per_s": 6.8, "resistivity_times_mean_free_path_1e-16_ohm_m2": 11.8, "lowest_plasma_frequency_eV": 5.46, "highest_plasma_frequency_eV": 5.49, "resistivity_times_mean_free_path_along_best_axis_1e-16_ohm_m2": 11.7, "resistivity_times_mean_free_path_along_worst_axis_1e-16_ohm_m2": 11.8}, "structure": {"cell": {"a": 3.711, "c": 9.098}, "sites": [["Sc", "1a", 0, 0, 0], ["Sc", "2d", "1/3", "2/3", 0.3386], ["P", "1b", 0, 0, 0.5], ["S", "2d", "1/3", "2/3", 0.8355]], "relaxed_in": "r²SCAN", "starting_structure": "a calculated one from the Open Quantum Materials Database"}, "ground_state": {"method": "r²SCAN", "program": "dft", "energy_above_hull_meV_per_atom": 14, "magnetic_order": "none"}, "notes_on_the_results": {"notes": ["The plasma frequency is 5.49 eV in the ab plane and 5.46 along c, with a root mean square of 5.48. On their own k-mesh, these sums have 0.45 states per eV and atom at the Fermi level.", "The resistivity times λ is 11.7 × 10⁻¹⁶ Ω m² in the ab plane and 11.8 along c, with a harmonic mean of 11.8.", "The remaining notes are on the crystal's structure and ground state.", "The crystal lies 14 meV per atom above another structure of this formula, one from Alexandria in space group Immm."]}, "run_times": {"this_property": ["r²SCAN single point with band energies, 2 runs (6 atoms, 540 k-points): 10 s (bands at 91 k-points) and 11 s (bands at 202 k-points) on 4 vCPUs (AMD EPYC).", "r²SCAN single point with band energies, 5 runs (6 atoms, 540 k-points): from 6 s (bands at 320 k-points) to 10 s (bands at 1,429 k-points) on 16 vCPUs (AMD EPYC), summing to 35 s.", "BoltzTraP2, band interpolation and Boltzmann transport, 4 runs (6 atoms): from 10 s (5 bands, 91 irreducible k-points) to 16 s (6 bands, 1,429 irreducible k-points) on 4 vCPUs (AMD EPYC), summing to 48 s.", "Together these used 14 vCPU-minutes."]}}